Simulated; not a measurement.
{"formula": "Rb3La2AcTe6", "space_group": "C2/m", "property": "orbital make-up of the electronic states", "method": {"name": "r²SCAN+rVV10, with Löwdin's projections of the states", "program": "our DFT code", "known_error": "In our tests on 61 crystals, our DFT code and VASP agreed within 0.05 eV on a centre and 1 point on a share nine times in ten, but another choice of orbitals often changes a share by 10 to 60% of itself, and typically moves a centre by 0.1 eV, or by 0.3 for an early metal's d and 0.7 for a metal's p."}, "notes": ["Our DFT code projects the states on free atoms' orbitals, made orthogonal by Löwdin's method, and our own script averages over energy, so counts and shares are approximate.", "A shell's centre is the mean energy of the middle 80% of its filled states, over all its element's atoms, and its marks are the means around their 10% and 90% points. Its count includes its share of the bonds, so a formally empty shell has one too.", "Energies are from the valence-band top, and states are counted down to −12 eV, or −17 for Rb 4p, La 5d, Ac 6d, Te 5s and Te 5p. A shell may have gaps between its marks, so its centre is a mean and needn't be a level. Weight in a distant band can pull a mark far out, and the centre too.", "The shares of the highest filled and the lowest empty state are means over any states that are degenerate with them. Those within 0.3 eV can differ, since a flatter band nearby can outweigh that state.", "The rest of the states lies in shells that aren't named, such as most elements' outer s, or in no orbital, as between the atoms. Most metals' empty p shells aren't projected on, so their neighbours' counts and shares take in part of that weight.", "The d shells of La and Ac are wide enough to take in part of the neighbours' states, so their weight in the filled states can be too high.", "The f shell of La is empty in the free atom, so its count is mixed in from other states, and its weight in the filled states depends much on the projection.", "The f shell of Ac is empty in the free atom, so its count is mixed in from other states, and its weight in the filled states depends much on the projection.", "r²SCAN puts the empty f levels of La too low, so their share of the lowest empty states can be too high.", "These states are calculated without spin–orbit coupling, which would split Rb 4p and Te 5p.", "The remaining notes are on the crystal's structure and ground state.", "The gap in r²SCAN+rVV10 is typically 20 to 30% too narrow, by our tests.", "With spin–orbit coupling a gap in r²SCAN+rVV10 is usually too narrow, so it needn't be nearer the real one than the gap without."], "structure": {"cell": {"a": 8.24, "b": 14.273, "c": 8.861, "beta": 108.07}, "sites": [["Rb", "2a", 0, 0, 0], ["Rb", "4g", 0, 0.3351, 0], ["La", "4h", 0, 0.1669, 0.5], ["Ac", "2d", 0, 0.5, 0.5], ["Te", "4i", 0.23, 0, 0.7118], ["Te", "8j", 0.2412, 0.3298, 0.7125]], "relaxed_in": "r²SCAN+rVV10", "starting_structure": "a calculated one from the Alexandria database"}, "values": {"filled_shells": {"Rb 4p": {"electrons_per_atom": 6.0, "centre_eV": -10.65, "lower_mark_eV": -10.8, "upper_mark_eV": -10.3}, "La 5d": {"electrons_per_atom": 1.8, "centre_eV": null, "lower_mark_eV": null, "upper_mark_eV": -0.9}, "La 4f": {"electrons_per_atom": 0.2, "centre_eV": -0.62, "lower_mark_eV": -2.5, "upper_mark_eV": -0.2}, "Ac 6d": {"electrons_per_atom": 1.9, "centre_eV": null, "lower_mark_eV": null, "upper_mark_eV": -0.8}, "Ac 5f": {"electrons_per_atom": 0.4, "centre_eV": -1.91, "lower_mark_eV": -9.4, "upper_mark_eV": -0.3}, "Te 5s": {"electrons_per_atom": 1.7, "centre_eV": -9.46, "lower_mark_eV": -10.2, "upper_mark_eV": -9.3}, "Te 5p": {"electrons_per_atom": 4.8, "centre_eV": -1.12, "lower_mark_eV": -2.0, "upper_mark_eV": -0.4}}, "shares_within_0.3_eV_of_the_valence_band_top_percent": {"Te 5p": 89, "La 4f": 4, "Ac 5f": 2, "La 5d": 2, "Ac 6d": 1, "the rest": 2}, "shares_within_0.3_eV_of_the_conduction_band_bottom_percent": {"La 5d": 51, "Ac 6d": 23, "Te 5p": 7, "La 4f": 4, "Ac 5f": 1, "the rest": 15}, "shares_of_the_highest_filled_state_percent": {"Te 5p": 89, "La 4f": 6, "Ac 5f": 3, "the rest": 1}, "shares_of_the_lowest_empty_state_percent": {"La 5d": 53, "Ac 6d": 24, "Te 5p": 6, "the rest": 17}}, "ground_state": {"method": "r²SCAN+rVV10", "program": "our DFT code", "energy_above_hull_meV_per_atom": 2, "magnetic_order": "none"}, "notes_on_the_results": {"notes": ["Part of La 5d lies far down, among the s bands, which pull its lower mark down to −8.0 eV, and can pull its centre too, which comes out at −1.88 eV, so neither is given as a value.", "Part of Ac 6d lies far down, among the s bands, which pull its lower mark down to −9.5 eV, and can pull its centre too, which comes out at −2.34 eV, so neither is given as a value.", "The highest energy at which Rb 4p holds most of the states is −10.52 eV, and the next band begins 0.50 eV above that."]}, "run_times": {"this_property": ["Our DFT code, r²SCAN+rVV10 single point with density of states (12 atoms, 48 k-points, 448-point k-mesh for the density of states): 44 s on 16 vCPUs (AMD EPYC)."]}}